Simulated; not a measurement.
{"formula": "SrCaAgBi", "space_group": "F-43m", "property": "dielectric response", "method": {"name": "r²SCAN perturbation theory for the field, and r²SCAN+rVV10 finite displacements for the vibrations, at 0 K", "program": "dft", "known_error": "In our tests against measurements, in r²SCAN, electronic permittivities were typically 5% off (81 crystals)."}, "notes": ["The remaining notes are on the crystal's structure and ground state.", "The ground state's two gaps alone don't show whether spin–orbit coupling has inverted the bands."], "caution": "Some of these results are doubtful; see the notes after them.", "structure": {"cell": {"a": 7.789}, "sites": [["Sr", "4a", 0, 0, 0], ["Ca", "4b", 0.5, 0.5, 0.5], ["Ag", "4c", 0.25, 0.25, 0.25], ["Bi", "4d", 0.75, 0.75, 0.75]], "relaxed_in": "r²SCAN+rVV10", "starting_structure": "a calculated one from the Alexandria database"}, "values": {"static_permittivity": null, "electronic_permittivity": null, "ionic_permittivity": null, "refractive_index": null, "principal_refractive_indices": null, "birefringence": null, "reflectance_below_the_gap": null, "electronic_polarisability_Å3_per_formula_unit": null, "static_permittivity_tensor": null, "electronic_permittivity_tensor": null, "born_charges_e": null, "infrared_active_frequencies_cm-1": null, "permittivity_that_each_adds": null, "other_optical_frequencies_cm-1": null, "highest_polar_longitudinal_frequency_cm-1": null}, "ground_state": {"method": "r²SCAN+rVV10", "program": "dft", "energy_above_hull_meV_per_atom": 102, "magnetic_order": "none"}, "notes_on_the_results": {"notes": ["The numbers that follow are only as calculated, and are too unsure to count as results. In r²SCAN+rVV10 the gap is only 0.09 eV, under our limit of 0.1 eV, below which the response to a field may not be converged.", "Electronic permittivity ε∞, with the ions held: 61.00. Well below the gap and above the vibrations, the mean gives a refractive index of 7.810. The least direct gap is only 0.18 eV in r²SCAN+rVV10, whose gaps are usually too narrow, and spin–orbit coupling is left out, so the electronic permittivity and the figures that follow from it may be far off.", "Born charges in e, as means over directions: Sr +3.29, Ca +2.95, Ag −0.29, Bi −5.94.", "Static permittivity, with the ions free and the cell held: 78.0. Of the 17.0 that the ions add to the mean permittivity, 13.1 comes from the vibration at 113 cm⁻¹ (kinetic energy 61% Sr, 25% Bi and 10% Ca), 2.11 from that at 57 cm⁻¹ (71% Ag and 27% Bi) and 1.78 from that at 147 cm⁻¹ (80% Ca and 19% Sr). The polar vibrations' mean frequency, weighted by what each adds and taken over inverse squares, is 99 cm⁻¹.", "Optical vibrations at Γ, without the longitudinal shift, in cm⁻¹: 57* (×3), 113* (×3), 147* (×3). Those marked * are infrared-active. The lowest optical vibration's kinetic energy is 71% Ag and 27% Bi, and the highest one's 80% Ca and 19% Sr. With the field that a long polar wave brings, the highest frequency in any direction is 150 cm⁻¹, and that vibration's kinetic energy is 88% Ca.", "Spin–orbit coupling may invert the bands, and these values, which leave it out, could then be far off.", "The remaining notes are on the crystal's structure and ground state.", "In r²SCAN+rVV10, a gap as narrow as this crystal's is often half the real one, or less."]}, "run_times": {"this_property": ["r²SCAN+rVV10 finite-difference Γ-point phonons with their ground state (4 atoms, 7×7×7 k-mesh): 43 s on 16 vCPUs (Intel Xeon).", "r²SCAN DFPT permittivity and Born charges with their ground state (4 atoms, 7×7×7 k-mesh, 11×11×11 k-mesh for the density and further k-points of its own for the field's response): 11 min on 4 vCPUs (Intel Xeon).", "Together these used 55 vCPU-minutes."]}}